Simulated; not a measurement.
{"film": "amorphous InGaZnO₄ (cooled at 270 K/ps)", "defect": "an oxygen vacancy", "method": "Plane-wave PAW DFT in VASP 6.6.1, with the potentials In_d, Ga_d_GW, Zn, O and H, at 450 eV, in a periodic amorphous cell of about 72 metal atoms, made self-consistent at the one k-point (¼, ¼, ¼). Each run begins with a rough one in PBEsol, which in a charged cell gives a BRMIX warning, as it starts from neutral atoms. Every run is a single point at a structure that r²SCAN relaxed in our DFT code, in a cell that a learned potential had quenched. A defect's structure is a minimum from a search about one site. It needn't be the lowest there, nor its charge the stable one. The cell has one defect for about 100 O, and a uniform background cancels any charge. Its O are matched to the perfect film's by the least movement, which also names any vacant site, and a distance from the defect is from the nearest of that site and its H. The O K edge is the absorption of X-rays by one O's 1s electron, in the dipole approximation, as the mean of three polarisations. The cell is made self-consistent, without spin, with a whole 1s electron or half of one taken from that O and from the cell, in the meta-GGA r²SCAN or LAK. With that density held, the empty levels are found at four special k-points. A line's energy is its level, plus the cost in total energy of the whole hole in the same functional, plus one constant for each method, which puts crystalline ZnO's highest peak at 537.6 eV, the median of seven published spectra, which span 1.1 eV. Lines are Gaussians, 1 eV wide at half height, and there are no vibrations or excitations of a second electron. Everything is for 528 to 548 eV. The edge is where the cross-section first reaches 0.25 Mb, the mean energy is weighted by it, and a peak is a maximum that stands out by 3% of the highest. An initial-state shift is the depth of r²SCAN's 1s level with no hole, less the mean in the perfect cell. For that, the levels of the half of the atoms that lie furthest from the defect are aligned with the perfect cell's. The O is the hydroxyl's, or at a vacancy the one within 4 Å whose level the vacancy changes most, up or down. It's compared with the O at the same site of the perfect film. A film's spectrum would be the mean over all its O. In, Ga and Zn count as bonded to O within 2.65, 2.35 and 2.5 Å, and to H within 2.45, 2.2 and 2.25, and H to O within 1.3.", "film's_making": "The film is modelled by 8 cubic, periodic and stoichiometric cells of 168 atoms, with no surface and no hydrogen of their own. A learned potential cooled each from a melt, at 270 K/ps from 1,900 to 700 K, at no pressure. r²SCAN relaxed the cells to zero pressure, though a cube keeps a shear stress of about 1 GPa, and aged them: it put a vacancy (neutral, and +2) or a proton at each O, or a hydride beside each metal atom, relaxed, undid that and relaxed again, and kept any form that was over 0.04 eV lower with no O–O or metal–metal bond. A wider search can still find lower ones. A sputtered or ALD film isn't made so, and its structure may differ.", "known_errors": "At three sites in r²SCAN with a whole hole, a 3×3×3 mesh in place of the four k-points changed the cross-section by 1% on average, and moved the edge and peaks by at most 0.1 eV, though a faint peak can come or go. No larger cell was tried, and no second code has repeated a spectrum.", "lab_check": "Six measured peaks of crystalline β-Ga₂O₃, In₂O₃ and Mg(OH)₂ were compared with our nearest ones. On the scale that we had fixed beforehand, from the highest peaks of ZnO and MgO, r²SCAN's with a whole hole were 1.0 eV off on average, or 30% of the peaks' spacing, which misses our bar of 15%. That matched different peaks of MgO, so after seeing the spectra we set the scale here on ZnO alone. On it the miss is 0.5 eV (15%) with a whole hole in either functional, which is no fresh test. Half a hole does as well on the oxides, but gives no separate first peak in the hydroxide. The heights weren't checked, and we found no measured spectrum of a film like these or of a defect.", "series": "O K edges: oxygen vacancies in amorphous InGaZnO₄ (cooled at 270 K/ps)", "cell": {"name": "cell 5, site 114", "atoms_with_no_defect": "In24 Ga24 Zn24 O96", "side_Å": 12.91, "film's_density_g/cm³": 5.75}, "charge": "0", "metals_about_the_vacant_site_in_the_perfect_film": "GaZn2", "atoms_within_4_Å_of_the_defect_or_described_below,_by_their_numbers_in_this_cell,_xyz_in_Å": "the vacant site: 0.00 0.00 0.00; Ga 47: -0.52 -0.27 -1.34; Zn 63: 1.65 0.03 0.26; Zn 57: -0.41 1.82 0.07; O 109: -0.28 -0.72 2.53; O 85: -1.34 1.48 -1.75; Ga 41: 0.00 -2.42 1.17; Ga 28: -2.00 -0.26 1.83; O 77: 1.77 -1.91 0.86; O 164: -1.26 1.59 1.85; O 102: 0.69 -0.62 -2.69; O 79: 1.93 0.95 1.93; O 107: -1.86 -1.57 -1.57; O 86: -1.84 -2.08 1.19; O 157: 2.97 0.72 -1.06; O 150: -3.21 -0.10 0.35; Ga 39: 0.43 1.27 2.96; O 113: 0.34 3.55 -0.07; Zn 59: 1.95 0.94 -2.87; O 91: -0.42 -3.62 -0.46; Ga 31: -3.15 -1.98 -0.19; Zn 51: -3.17 1.58 -1.76", "about_this_form": ["The perfect film here is a lower form of the cell, to which the search for this defect led.", "The film doesn't go back once this defect is undone, so its changes include a lasting rearrangement."], "O": "atom 164", "is": "the most changed O within 4 Å", "neighbours_(and_how_many_O_each_metal_has)": "Zn at 1.99 Å (3 O), Ga at 1.99 Å (5 O), Ga at 2.05 Å (5 O), In at 2.20 Å (6 O)", "from_the_defect_Å": 2.74, "in_the_perfect_film": "Ga at 1.87 Å (5 O), Zn at 1.90 Å (4 O), In at 2.05 Å (6 O)", "moved_from_there_Å": 0.33, "initial-state_shift_in_r²SCAN_eV": 0.62, "of_which_the_change_from_the_perfect_film_eV": 1.16, "absorption_in_the_perfect_film": {"cross-section_in_Mb_at_every_0.5_eV_from_528_eV": {"r²SCAN, whole hole": "0.00 0.00 0.00 0.00 0.00 0.02 0.05 0.09 0.15 0.25 0.41 0.69 1.04 1.19 1.08 0.94 0.79 0.69 0.63 0.63 0.72 0.75 0.62 0.56 0.58 0.57 0.62 0.66 0.58 0.44 0.37 0.36 0.33 0.31 0.33 0.32 0.30 0.29 0.30 0.33 0.37", "r²SCAN, half a hole": "0.00 0.00 0.00 0.01 0.02 0.05 0.08 0.12 0.17 0.25 0.41 0.63 0.81 1.01 1.12 1.06 0.95 0.82 0.73 0.78 0.93 0.89 0.77 0.75 0.70 0.68 0.78 0.87 0.73 0.57 0.53 0.45 0.39 0.38 0.39 0.36 0.35 0.34 0.37 0.41 0.41", "LAK, whole hole": "0.00 0.00 0.00 0.00 0.01 0.02 0.05 0.10 0.16 0.26 0.43 0.71 1.04 1.17 1.06 0.93 0.79 0.68 0.61 0.61 0.70 0.70 0.58 0.52 0.54 0.53 0.58 0.63 0.56 0.43 0.37 0.36 0.33 0.31 0.33 0.31 0.29 0.29 0.30 0.33 0.36"}, "peaks_in_eV_(and_Mb)": {"r²SCAN, whole hole": "534.5 (1.19), 538.3 (0.76), 541.4 (0.66)", "r²SCAN, half a hole": "535.0 (1.12), 538.1 (0.94), 541.4 (0.87)", "LAK, whole hole": "534.4 (1.17), 538.2 (0.72), 541.5 (0.63)"}, "edge_eV": {"r²SCAN, whole hole": 532.5, "r²SCAN, half a hole": 532.5, "LAK, whole hole": 532.45}, "mean_energy_eV": {"r²SCAN, whole hole": 538.67, "r²SCAN, half a hole": 538.99, "LAK, whole hole": 538.62}}, "absorption_with_the_defect": {"cross-section_in_Mb_at_every_0.5_eV_from_528_eV": {"r²SCAN, whole hole": "0.00 0.00 0.00 0.00 0.00 0.00 0.01 0.04 0.09 0.18 0.38 0.69 1.06 1.31 1.48 1.38 1.06 0.85 0.74 0.66 0.63 0.66 0.68 0.59 0.47 0.41 0.40 0.45 0.49 0.46 0.36 0.27 0.25 0.29 0.31 0.31 0.30 0.29 0.28 0.26 0.27", "r²SCAN, half a hole": "0.00 0.00 0.00 0.00 0.00 0.02 0.04 0.08 0.12 0.22 0.39 0.61 0.90 1.12 1.37 1.49 1.36 1.19 1.01 0.87 0.84 0.94 0.92 0.75 0.62 0.55 0.54 0.60 0.63 0.54 0.40 0.33 0.35 0.36 0.37 0.35 0.34 0.32 0.30 0.29 0.33", "LAK, whole hole": "0.00 0.00 0.00 0.00 0.00 0.00 0.02 0.05 0.10 0.19 0.39 0.69 1.05 1.32 1.48 1.34 1.02 0.83 0.72 0.63 0.58 0.62 0.65 0.55 0.44 0.38 0.38 0.42 0.47 0.45 0.36 0.27 0.26 0.29 0.30 0.30 0.29 0.28 0.27 0.26 0.26"}, "peaks_in_eV_(and_Mb)": {"r²SCAN, whole hole": "535.1 (1.49), 538.9 (0.69), 542.0 (0.49), 545.2 (0.31)", "r²SCAN, half a hole": "535.4 (1.49), 538.7 (0.96), 541.9 (0.63)", "LAK, whole hole": "535.0 (1.48), 538.9 (0.65), 542.1 (0.47), 545.2 (0.31)"}, "edge_eV": {"r²SCAN, whole hole": 532.7, "r²SCAN, half a hole": 532.59, "LAK, whole hole": 532.67}, "mean_energy_eV": {"r²SCAN, whole hole": 538.27, "r²SCAN, half a hole": 538.52, "LAK, whole hole": 538.23}}, "change_from_the_perfect_film_eV": {"edge": {"r²SCAN, whole hole": 0.2, "r²SCAN, half a hole": 0.09, "LAK, whole hole": 0.22}, "mean energy": {"r²SCAN, whole hole": -0.4, "r²SCAN, half a hole": -0.48, "LAK, whole hole": -0.38}}, "run_times": ["r²SCAN ground state, with core levels and field gradients, in VASP, 2 runs (167 to 168 atoms): 588 to 667 s each on 16 vCPUs (AMD EPYC, Intel Xeon).", "r²SCAN single point with a core hole, and its absorption at that density, in VASP, 2 runs (167 to 168 atoms): 2,245 to 2,861 s each on 16 vCPUs (AMD EPYC, Intel Xeon).", "r²SCAN single point with half a core hole, and its absorption at that density, in VASP, 2 runs (167 to 168 atoms): 2,338 to 2,562 s each on 16 vCPUs (AMD EPYC).", "LAK single point with a core hole, and its absorption at that density, in VASP, 2 runs (167 to 168 atoms): 1,803 to 2,032 s each on 16 vCPUs (AMD EPYC, Intel Xeon).", "LAK ground state, with core levels and field gradients, in VASP, 2 runs (167 to 168 atoms): 920 to 971 s each on 16 vCPUs (AMD EPYC, Intel Xeon)."]}